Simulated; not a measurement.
{"formula": "BaCoRuO5", "space_group": "P-1", "property": "band gap", "method": {"name": "HSE06, without phonons or spin–orbit coupling", "program": "dft", "known_error": "In our tests on 44 magnetic insulators of 3d metals, HSE06 missed the measured gap, mostly an edge of absorption, by 0.7 eV on average, and was usually too wide."}, "notes": ["The least direct gap is taken within one spin.", "An atomic sphere holds only a third to three quarters of a 4d or 5d ion's spin.", "Coordinates of k are in the reciprocal axes of the conventional cell.", "The remaining notes are on the crystal's structure and ground state.", "r²SCAN+U can choose the wrong magnetic order, or give one to a crystal that really has none."], "caution": "Some of these results are doubtful; see the notes after them.", "structure": {"cell": {"a": 5.579, "b": 5.865, "c": 7.328, "alpha": 108.47, "beta": 97.26, "gamma": 109.05}, "sites": [["Ba", "2i", 0.3595, 0.693, 0.1911], ["Co", "2i", 0.3062, 0.6635, 0.6937], ["Ru", "1a", 0, 0, 0], ["Ru", "1b", 0, 0, 0.5], ["O", "2i", 0.0324, 0.1399, 0.7898], ["O", "2i", 0.0797, 0.7078, 0.8556], ["O", "2i", 0.2606, 0.8589, 0.5465], ["O", "2i", 0.2667, 0.3303, 0.5436], ["O", "2i", 0.3778, 0.2085, 0.115]], "relaxed_in": "r²SCAN+U (U = 2.3 eV on Co)", "starting_structure": "a calculated one from the Alexandria database"}, "values": {"band_gap_eV": 1.68, "gap_type": "between opposite spins", "valence_top_at": "zone-boundary point k = (0, 0.5, 0)", "conduction_bottom_at": "zone-boundary point k = (0, 0.5, 0)", "least_direct_gap_eV": 2.14, "least_direct_gap_at": "Γ", "sizes_of_the_largest_moments_within_atomic_spheres_μB": {"Co": 2.83, "Ru": 1.56, "O": 0.16}}, "ground_state": {"method": "r²SCAN+U", "program": "dft", "energy_above_hull_meV_per_atom": 61, "band_gap_eV": 0.43, "magnetic_order": "ferrimagnetic"}, "notes_on_the_results": {"notes": ["The valence top is in the minority spin, and the conduction bottom in the other.", "HSE06 can hold up moments and open a false gap in a compound of a 4d or 5d metal that is really a metal, as many ruthenates and molybdates are.", "The remaining notes are on the crystal's structure and ground state.", "The crystal's relaxation began in space group C2/c with 16 atoms in the primitive cell, and didn't keep that symmetry.", "The ground state leaves out spin–orbit coupling, which is strong on Ru, and can change or remove the moments, and with them the order and any gap."]}, "run_times": {"this_property": ["HSE06 single point with band energies (16 atoms, 48 k-points, bands at 4 k-points, spin-polarised): 2.0 min on 16 vCPUs (AMD EPYC)."]}}